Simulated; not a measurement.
{"property": "capture of carriers at a defect's level", "host": "monoclinic HfO₂", "formula": "HfO2", "space_group": "P2_1/c", "defect": "Zr on a site of Hf next to an interstitial Cu", "symbol": "Zr_Hf–Cu_i", "level": "(+1/0)", "series": ["Capture at the levels of Zr_Hf–Cu_i in monoclinic HfO₂", "Capture at the (+1/0) level of Zr_Hf in monoclinic HfO₂, alone and with a neighbouring defect", "Capture at the (+1/0) level of Cu_i in monoclinic HfO₂, alone and with a neighbouring defect"], "method": "Every value is calculated by DFT, and not measured, in our plane-wave PAW DFT code. Each is under its method's name: the screened hybrid HSE06; DD-r²SCAN, which is r²SCAN with a share of 1/ε∞ = 0.22 of unscreened exact exchange; the middle-range hybrid HISS; or plain r²SCAN, whose gap is too narrow. The cell has 144 sites, on r²SCAN's lattice, with one mean-value k-point and smooth cutoffs centred on 510 eV (HSE06 and HISS) and 540 eV (DD-r²SCAN and r²SCAN). Each charge's start came from a search of many sites, shapes and spins in r²SCAN and HSE06, on an earlier build. HSE06 relaxed those starts. To find two states that a downhill path joins, one charge's structure is then given the other charge and relaxed. Each method relaxed both states at those spins, and followed each along the line through the minima, with closed shells kept unpolarised. Lower electronic states were searched for at both minima's structures, and not at the other points. The points take a looser SCF tolerance than the default, which moved a test's energy by under 0.2 meV. Where the carrier leaves its orbital on the defect, the difference of the two curves is extended as a straight line. Levels have Kumagai and Oba's correction (Phys. Rev. B 89, 195205), and count from that method's own band edges. The ions beyond the cell are added, as a second vibration that a point charge displaces, to the relaxation energies, Huang–Rhys factors, light, barriers and cross-sections. Cross-sections follow Alkauskas, Yan and Van de Walle (Phys. Rev. B 90, 075202), on each method's anharmonic curves. All take HSE06's electron–phonon coupling with the bands within 26 meV of the edge, uncorrected for the cell's charge, and a point charge's Sommerfeld factor at HSE06's harmonic mean mass. That analysis is by our own code. There is no spin–orbit coupling, dispersion term, vibrational entropy or narrowing of the gap by vibrations.", "lab_check": {"result": "This kind missed most of the marks that were set before it was compared with measurements. Only its levels passed. The figures are HSE06's, mostly for Si, Ge and GaN, and no gate oxide or silicon nitride was checked.", "levels": "Passed in HSE06 and DD-r²SCAN, and missed in the other two. 55 of 57 were found, and missed by 0.13 eV on average (10% of the gap), and by up to 0.67. DD-r²SCAN's missed by 0.13, HISS's by 0.18 and r²SCAN's by 0.28. Differences within a host missed by 0.14 eV, which is 90% of their mean size, though those over 0.2 eV had the right sign in 93% of pairs. The only three in oxides (Ga₂O₃ and ZnO) were all about 0.4 eV too shallow (34 to 71% of their depth). HSE06's gaps of GaN and AlN are 8% too narrow, and the other hybrids' 5 to 16% too wide. Oxides' gaps may be further off.", "relaxation_energies": "Missed. 20 were too large by 0.17 eV on average (53% of the measured mean), as an offset and not a factor, and the other hybrids' were larger still. In GaN about 0.07 eV of that comes from how the measured ones are defined. Changes within a host were good to 28%, and those over 0.1 eV had the right sign in 96% of pairs. Ten phonon energies were 37% too low, largely as they leave out the ions beyond the cell.", "light": "Missed. All 16 energies were too low, by 0.45 eV on average (17%; DD-r²SCAN's missed by 12% and HISS's by 11%) and by up to 1.3 in ZnO, though changes over 0.2 eV within a host all had the right sign. Ten widths in GaN were within 11% on average, but their order was unreliable.", "cross_sections": "Missed badly. 30 of 44 got a value. The 16 that release under three times their relaxation energy were off by a median factor of 10, and by up to 10⁵. The other 14 were off by a median factor of about 6,000, and by up to 10¹⁰ or more, nearly all too low, as were all 7 at attractive centres.", "barriers": "Missed. The cross-sections' own had a value for only 11, which missed by 0.02 eV on average, or as much as their size. Of the 16 classical barriers on the curves, 8 were under 0.1 eV, and the rest were 0.12 to 2.3 eV. So a high barrier or a small cross-section here doesn't show that the real capture is slow."}, "known_error": "A random sample, of 69 levels of 25 defects, was repeated in HSE06 in a cell about twice as large, at one k-point. In gaps over 2 eV the levels moved by 0.3% of the gap on average, the relaxation energies by 1.5% of their mean and the barriers by 5% of theirs. In narrower gaps those were 1.3%, 7% and 27%, the last mostly in a few cases. Cross-sections typically moved under twofold, but at worst by over 10⁵ (in Ge). By the later, fuller set of those repeats, about one in nine distances between the minima, and one in seven Huang–Rhys factors, moved by 10% or more. Searching 26 crossings in all coordinates changed their barriers by about 20% of their mean, and lowered 5 by over 0.1 eV. In a small cell, VASP's HSE06 repeated 172 sums of the two relaxation energies to 0.3% of their mean in the wider gaps, and to 0.5% in the narrower. In one more it ended in another electronic state, and was 55% higher. A barrier that rests on an extended curve is rough. Searching 61 defects again, with three times the random moves, found a lower state at 7 of their 183 stable charges (4%).", "definitions": "Q is the mass-weighted distance along the straight line from the higher charge's minimum (x = 0) to the lower's (x = 1). A charge's relaxation energy is its energy at the other's structure above its own minimum. Its phonon energy is from the cell's curvature along Q about that minimum, and its Huang–Rhys factor counts the phonons in its relaxation. A barrier on the curves is the least classical energy at which the two states meet, with the carrier at its band's edge. Tunnelling or a crossing off the line can make a real activation energy far lower, and a repulsive centre's field adds to it. Marcus's is (released − λ)²/4λ, for the mean relaxation energy λ, where the two are within twofold. A capture is inverted if it releases more than the final charge's relaxation energy. Light's energies are vertical ones, between the level and that band's edge. They're given where they lie in the gap and both charges keep the carrier on the defect, and don't show that it glows. A width is at half height, for a Gaussian. It takes one vibration along the line for all those in the cell, and so is narrower than they would give wherever soft and stiff ones both take part. A cross-section is for direct capture by many phonons alone, into one final structure, and is the coefficient over √(3kT/m), with the density-of-states mass. It leaves out capture through excited or hydrogen-like states, other vibrations, Auger capture and light, so a real one can be far larger. The carrier is taken to be in its band, though many oxides trap holes by themselves. A host's atom between the sites, with an empty site beside it, has sometimes just swung aside by about 1 Å, with its bonds whole. A small v is a vacancy.", "notes_with_values_in_HSE06_unless_they_name_another_method": ["In this host HSE06 traps a hole with no defect, about 0.11 eV from its band's edge. So a defect binds one only by as much as its level is deeper than that.", "Some of these results are doubtful; see the notes after them."], "band_gap_eV": {"HSE06": 5.72, "DD-r²SCAN": 6.58, "HISS": 6.58, "r²SCAN": 4.59}, "level_above_valence_band_eV": {"HSE06": 4.86, "DD-r²SCAN": 5.35, "HISS": 5.59, "r²SCAN": 4.0}, "distance_between_the_minima_u½Å": {"HSE06": 2.57, "DD-r²SCAN": 2.57, "HISS": 2.55, "r²SCAN": 2.44}, "longest_move_of_an_atom_Å": {"HSE06": 0.17, "DD-r²SCAN": 0.18, "HISS": 0.19, "r²SCAN": 0.15}, "part_of_each_relaxation_energy_from_ions_beyond_the_cell_eV": 0.28, "states": [{"charge": 1, "net_spin_μB": 0, "structure_in_HSE06": "One Cu lies between the sites, with 5 O at 1.92 to 2.48 Å, 1 Zr at 2.56 Å and 3 Hf at 2.67 to 2.85 Å. One Zr lies on a 7-fold site of Hf, with 7 O at 2.07 to 2.30 Å and 1 Cu at 2.56 Å. Those two atoms are 2.56 Å apart.", "relaxation_energy_eV": {"HSE06": 1.16, "DD-r²SCAN": 1.21, "HISS": 1.23, "r²SCAN": 1.1}, "phonon_energy_meV": {"HSE06": 34, "DD-r²SCAN": 35, "HISS": 36, "r²SCAN": 35}, "Huang_Rhys_factor": {"HSE06": 29.0, "DD-r²SCAN": 30.0, "HISS": 30.0, "r²SCAN": 27.0}}, {"charge": 0, "net_spin_μB": 1, "structure_in_HSE06": "One Cu lies between the sites, with 4 O at 1.95 to 2.40 Å, 1 Zr at 2.54 Å and 3 Hf at 2.63 to 2.74 Å. One Zr lies on a 7-fold site of Hf, with 7 O at 2.10 to 2.32 Å and 1 Cu at 2.54 Å. Those two atoms are 2.54 Å apart.", "relaxation_is_a_rough_one_from_an_extended_curve_in": "HSE06 and r²SCAN", "relaxation_energy_eV": {"HSE06": 0.97, "DD-r²SCAN": 0.99, "HISS": 1.01, "r²SCAN": 0.84}, "phonon_energy_meV": {"HSE06": 31, "DD-r²SCAN": 32, "HISS": 33, "r²SCAN": 31}, "Huang_Rhys_factor": {"HSE06": 25.0, "DD-r²SCAN": 25.0, "HISS": 26.0, "r²SCAN": 21.0}}], "electron_capture": {"reaction": "Zr_Hf–Cu_i(+1) + e⁻ → Zr_Hf–Cu_i(0)", "centre": "attractive", "energy_released_eV": {"HSE06": 0.86, "DD-r²SCAN": 1.23, "HISS": 0.99, "r²SCAN": 0.58}, "barrier_rests_on_an_extended_curve_in": "HSE06, DD-r²SCAN and r²SCAN", "barrier_on_the_curves_eV": {"HSE06": 0.0, "DD-r²SCAN": 0.02, "HISS": 0.0, "r²SCAN": 0.03}, "Marcus's_barrier_eV": {"HSE06": 0.01, "DD-r²SCAN": 0.0, "HISS": 0.0, "r²SCAN": 0.04}, "emitted_light_eV": {"DD-r²SCAN": 0.24}, "absorbed_light_that_frees_the_carrier_eV": {"HSE06": 2.02, "DD-r²SCAN": 2.44, "HISS": 2.21, "r²SCAN": 1.69}, "doubts_on_the_cross_section": "A value over 2.7e-14 cm² passes what s-wave scattering allows at 300 K, so it only shows that the capture is very fast.", "direct_multiphonon_cross_section_at_300_K_cm²": {"HSE06": 2.6e-13, "DD-r²SCAN": 1.9e-13, "HISS": 3.1e-13, "r²SCAN": 1.3e-13}, "its_range_among_the_hybrids_in_decades": 0.2, "in_HSE06": {"coupling_eV_per_u½Å": 0.039, "coupling_taken_at": "Zr_Hf–Cu_i(0)", "Sommerfeld_factor_at_300_K": 10.0, "coefficient_at_300_K_cm³_per_s": 2.4e-06, "cross_section_cm²": {"150 K": 5.8e-13, "450 K": 1.5e-13}, "its_activation_energy_near_300_K_eV": -0.03}}, "hole_capture": {"reaction": "Zr_Hf–Cu_i(0) + h⁺ → Zr_Hf–Cu_i(+1)", "centre": "neutral", "energy_released_eV": {"HSE06": 4.86, "DD-r²SCAN": 5.35, "HISS": 5.59, "r²SCAN": 4.0}, "barrier_on_the_curves_eV": {"HSE06": "over 2.5", "DD-r²SCAN": "over 2.5", "HISS": "over 2.5"}, "Marcus's_barrier_eV": {"HSE06": "over 2.5", "DD-r²SCAN": "over 2.5", "HISS": "over 2.5", "r²SCAN": 2.36}, "emitted_light_eV": {"HSE06": 3.7, "DD-r²SCAN": 4.14, "HISS": 4.36, "r²SCAN": 2.9}, "its_width_at_0_K_eV": {"HSE06": 0.54, "DD-r²SCAN": 0.56, "HISS": 0.56, "r²SCAN": 0.54}, "absorbed_light_that_frees_the_carrier_eV": {"DD-r²SCAN": 6.34}, "doubts_on_the_cross_section": "In HSE06 the capture releases over three times its relaxation energy, where one vibration gives far too little, and other routes usually take over. The coupling along the line is very weak, as it is where symmetry forbids it, so other vibrations, or a band just past the edge, may carry the capture.", "direct_multiphonon_cross_section_at_300_K_cm²": {"HSE06": "under 1e-24", "DD-r²SCAN": "under 1e-24", "HISS": "under 1e-24", "r²SCAN": "under 1e-24"}, "in_HSE06": {"coupling_eV_per_u½Å": 0.0014, "coupling_taken_at": "Zr_Hf–Cu_i(0)", "Sommerfeld_factor_at_300_K": 1.0}}, "agreement_between_methods": {"the_level_lies": {"in the gap's upper half": "HSE06, DD-r²SCAN, HISS and r²SCAN"}, "the_lower_barrier_on_the_curves_is": {"the electron's": "HSE06, DD-r²SCAN, HISS and r²SCAN"}, "the_electron's_capture_is": {"not inverted": "HSE06, HISS and r²SCAN", "inverted": "DD-r²SCAN"}, "the_hole's_capture_is": {"inverted": "HSE06, DD-r²SCAN, HISS and r²SCAN"}, "range_of_λ_among_the_hybrids_as_percent_of_its_mean": 5}, "atoms_in_HSE06": {"orbital_that_takes_the_carrier": "By Löwdin's projections at x = 0.5 and one k-point, which can make like atoms differ, it has 35% on Zr1 (mostly d), 14% on Cu1 (mostly s) and 10% on Hf3 (mostly d), and 3% on the half of the atoms that is furthest from the defect.", "bonds_and_near_distances_that_change_most_Å_from_+1_to_0": ["O3–Cu1 1.981 → 2.192", "Cu1–Hf3 2.849 → 2.717", "O3–Hf5 2.204 → 2.100", "O6–Zr1 2.104 → 2.182", "O9–Hf4 2.193 → 2.122", "O4–Zr1 2.072 → 2.141"], "columns": "atom | place at x = 0, in Å from the defect's middle | move to x = 1, in Å | moments at x = 0 and 1, in μB | Bader charges likewise", "nearest_atoms": ["Cu1 | 0.53 -0.29 -1.13 | 0.01 0.06 -0.10 | 0.00 0.19 | 0.63 0.35", "Zr1 | -0.53 0.29 1.13 | 0.03 -0.04 -0.09 | 0.00 0.28 | 2.68 2.51", "O1 | 1.24 0.98 -2.37 | 0.09 0.08 -0.09 | 0.00 0.05 | -1.33 -1.33", "O2 | 1.78 -1.79 -1.42 | -0.02 0.03 0.02 | 0.00 0.00 | -1.35 -1.35", "O3 | -1.08 -1.20 -0.41 | -0.10 -0.11 0.01 | 0.00 0.07 | -1.38 -1.39", "O4 | 0.28 0.92 2.93 | 0.01 -0.01 -0.01 | 0.00 0.01 | -1.35 -1.35", "O5 | 0.70 1.74 0.28 | -0.04 0.14 0.09 | 0.00 0.04 | -1.35 -1.35", "O6 | -2.07 1.41 2.04 | -0.01 -0.01 -0.01 | 0.00 0.01 | -1.40 -1.40", "O7 | 1.24 -0.84 1.25 | 0.03 -0.01 0.01 | 0.00 0.01 | -1.36 -1.36", "O8 | -1.56 -1.29 2.22 | -0.01 -0.02 0.00 | 0.00 0.01 | -1.40 -1.41", "O9 | -1.65 1.32 -0.61 | -0.10 0.03 0.01 | 0.00 0.05 | -1.40 -1.41", "O10 | -0.66 -1.33 -3.02 | 0.02 0.01 0.01 | 0.00 0.00 | -1.41 -1.41", "Hf1 | 3.01 -0.18 -2.12 | 0.00 0.01 -0.01 | 0.00 0.01 | 2.74 2.72", "Hf2 | -0.03 -2.89 -1.65 | -0.02 0.02 0.03 | 0.00 0.00 | 2.73 2.74", "Hf3 | -0.06 2.45 -1.60 | 0.01 -0.06 0.04 | 0.00 0.10 | 2.76 2.69", "Hf4 | -2.69 2.85 0.57 | 0.01 -0.01 0.01 | 0.00 0.02 | 2.77 2.77", "Hf5 | -2.69 -2.35 0.56 | -0.02 -0.01 0.01 | 0.00 0.02 | 2.78 2.76", "Hf6 | 2.44 2.83 0.55 | 0.00 0.02 0.01 | 0.00 0.01 | 2.77 2.76"]}, "curves_in_HSE06": {"columns": "x | Q in u½Å | the cell's energy in eV above its own minimum, of Zr_Hf–Cu_i(+1) | of Zr_Hf–Cu_i(0). Brackets mark a point that the curve leaves out, as one charge's electrons are changing their state there or before it, and a dash one that wasn't obtained.", "points": ["-1.56 | -4.03 | 2.624 | –", "-1.18 | -3.02 | 1.418 | –", "-0.79 | -2.03 | 0.613 | –", "-0.39 | -1.01 | 0.148 | (0.928)", "0.00 | 0.00 | 0.000 | (0.641)", "0.25 | 0.64 | 0.057 | 0.392", "0.50 | 1.29 | 0.225 | 0.182", "0.75 | 1.93 | 0.500 | 0.047", "1.00 | 2.57 | 0.879 | 0.000", "1.43 | 3.69 | 1.771 | 0.151", "1.86 | 4.79 | 2.933 | 0.608", "2.30 | 5.91 | 4.396 | 1.404", "2.75 | 7.08 | 6.216 | 2.602"]}, "host_crystal": {"primitive_cell_Å": ["5.1136 0.0000 -0.0068", "0.0000 5.1816 0.0000", "-0.8647 0.0000 5.2237"], "supercell_matrix": [[-1, 2, -1], [1, 2, 1], [2, -1, -1]], "nearest_image_Å": 12.4, "means_over_directions_in_r²SCAN": {"optical_permittivity": 4.55, "static_permittivity": 17.6, "mean_longitudinal_optical_phonon_meV": 83}, "masses_of_one_band_and_valley_in_HSE06": {"electron": {"density_of_states": 1.6, "harmonic_mean": 1.3}, "hole": {"density_of_states": 3.1, "harmonic_mean": 2.7}}}, "notes_on_the_results": {"notes_with_values_in_HSE06_unless_they_name_another_method": ["This Zr_Hf–Cu_i(+1) lies 0.03 eV above the lowest that was found at that charge. The level between the two charges' lowest states is at 4.89 eV from the valence band's edge.", "Zr_Hf–Cu_i(0) is never the lowest charge (a negative U), by at least 0.11 eV: +1 and -1 are equal at 4.78 eV from the valence band's edge."]}, "run_times": ["HSE06 relaxation and search for lower electronic states in our DFT code, 3 runs (145 atoms): 32 to 42 s each on one H100.", "HSE06 in our DFT code: both charges' relaxations, the points of both curves, and the searches for lower electronic states (145 atoms): 251 s on one H100.", "HSE06 relaxation of the perfect supercell, and band edges in the primitive cell, in our DFT code (144 atoms): 19 s on one H200.", "HSE06 electron–phonon couplings with the band edges in our DFT code (145 atoms): 178 s on one H100.", "DD-r²SCAN in our DFT code: both charges' relaxations, the points of both curves, and the searches for lower electronic states (145 atoms): 322 s on one H100.", "DD-r²SCAN relaxation of the perfect supercell, and band edges in the primitive cell, in our DFT code (144 atoms): 17 s on one H200.", "HISS in our DFT code: both charges' relaxations, the points of both curves, and the searches for lower electronic states (145 atoms): 327 s on one H100.", "HISS relaxation of the perfect supercell, and band edges in the primitive cell, in our DFT code (144 atoms): 49 s on one H200.", "r²SCAN in our DFT code: both charges' relaxations, the points of both curves, and the searches for lower electronic states (145 atoms): 1,047 s on 32 vCPUs (AMD EPYC 9755).", "r²SCAN relaxation of the perfect supercell, and band edges in the primitive cell, in our DFT code (144 atoms): 20 s on 32 vCPUs (AMD EPYC)."]}